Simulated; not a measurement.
{"formula": "Sr5CaO6", "space_group": "C2/m", "property": "phonon spectrum", "method": {"name": "harmonic phonons by finite displacements in r²SCAN", "program": "The DFT code for the forces and phonopy 4.13 for the interpolation, with our own scripts for the force constants and sums", "known_error": "In our tests of r²SCAN on insulators without moments, the highest optical frequency at Γ, without any longitudinal shift, was typically 1.3% from the measured one (91 crystals) and the entropy at 298 K 1.2% (62), with nine in ten within about 6 and 4%, but one soft polar mode was 30% too low."}, "notes": ["The force constants are from frozen waves at 6 distinct wavevectors, on a superlattice that is at least 12 Å across.", "The LO–TO splitting is from Born charges and ε∞ found by perturbation theory with r²SCAN.", "The optical frequencies at Γ are without the shift of the longitudinal modes.", "The sums over the modes are given whether or not the crystal survives to each temperature, and leave out anharmonicity and thermal expansion.", "An instability between the calculated wavevectors could be missed, as could a weak one to a uniform strain.", "The Debye temperature is that of a Debye spectrum with the same mean frequency, and can lie far from the usual one, which rests on the sound waves.", "The dispersion's lines are in the reciprocal axes of the conventional cell, and run from Γ up to the wave that doubles the primitive cell. A point with * is interpolated, which is least sure for the lowest branches, and can make a real mode imaginary. At ζ = 0 the longitudinal modes have their shift for that direction.", "Wavevectors q are in the reciprocal axes of the conventional cell. After ≡ comes the shortest equivalent one.", "The remaining notes are on the crystal's structure and ground state.", "The gap in r²SCAN is typically 20 to 30% too narrow, by our tests."], "structure": {"cell": {"a": 6.251, "b": 10.829, "c": 6.247, "beta": 109.48}, "sites": [["Sr", "2a", 0, 0, 0], ["Sr", "4g", 0, 0.3349, 0], ["Sr", "4h", 0, 0.1669, 0.5], ["Ca", "2d", 0, 0.5, 0.5], ["O", "4i", 0.2581, 0, 0.744], ["O", "8j", 0.2436, 0.3383, 0.7456]], "relaxed_in": "r²SCAN", "starting_structure": "a calculated one from the Alexandria database"}, "values": {"has_imaginary_modes": false, "highest_frequency_cm-1": 488, "optical_frequencies_at_gamma_cm-1": [113, 113, 121, 127, 134, 143, 156, 168, 174, 181, 186, 194, 199, 207, 213, 217, 224, 231, 246, 253, 293, 296, 297, 298, 298, 308, 310, 311, 358, 373, 374, 375, 443], "highest_longitudinal_frequency_at_gamma_cm-1": 488, "frequencies_at_zone_boundary_cm-1": {"q = (0, 0, 1/2)": [82, 83, 89, 90, 122, 127, 129, 139, 154, 165, 165, 165, 169, 189, 192, 201, 215, 219, 223, 229, 237, 239, 280, 282, 287, 295, 296, 305, 310, 312, 359, 374, 374, 375, 466, 474], "q = (1, 0, 0) ≡ (0, 1, 0)": [89, 90, 99, 100, 112, 116, 130, 133, 134, 147, 155, 155, 160, 193, 194, 197, 212, 222, 227, 236, 246, 249, 254, 268, 283, 291, 291, 297, 303, 312, 338, 366, 372, 432, 454, 470], "q = (1/2, 1/2, 0)": [90, 97, 99, 105, 119, 127, 128, 141, 141, 152, 153, 157, 164, 191, 197, 199, 211, 223, 224, 231, 246, 248, 257, 273, 281, 290, 292, 299, 307, 308, 366, 383, 389, 390, 441, 463], "q = (1/2, 1/2, 1/2)": [97, 104, 105, 107, 114, 116, 118, 129, 133, 138, 140, 154, 173, 188, 191, 206, 208, 224, 227, 230, 246, 248, 254, 273, 277, 278, 286, 290, 297, 300, 337, 384, 408, 422, 447, 448], "q = (1, 0, 1/2) ≡ (0, 1, 1/2)": [103, 108, 113, 117, 118, 120, 121, 123, 138, 139, 141, 159, 181, 182, 198, 207, 210, 226, 227, 230, 234, 246, 251, 273, 281, 282, 283, 289, 298, 309, 376, 388, 410, 411, 426, 432]}, "dispersion_cm-1": {"(ζ, 0, 0)": {"ζ = 0": [0, 0, 0, 113, 113, 121, 127, 133, 144, 156, 168, 174, 181, 186, 194, 207, 208, 217, 222, 231, 246, 252, 289, 293, 297, 298, 298, 299, 310, 310, 358, 373, 374, 375, 443, 487], "ζ = 1/2*": [86, 86, 111, 112, 117, 124, 125, 131, 134, 148, 162, 165, 177, 187, 189, 206, 210, 224, 224, 224, 245, 247, 256, 273, 285, 286, 290, 303, 306, 310, 364, 374, 386, 415, 422, 470], "ζ = 1": [89, 90, 99, 100, 112, 116, 130, 133, 134, 147, 155, 155, 160, 193, 194, 197, 212, 222, 227, 236, 246, 249, 254, 268, 283, 291, 291, 297, 303, 312, 338, 366, 372, 432, 454, 470]}, "(0, ζ, 0)": {"ζ = 0": [0, 0, 0, 113, 113, 121, 127, 133, 143, 156, 169, 174, 181, 186, 194, 199, 213, 216, 224, 231, 246, 253, 287, 293, 296, 297, 298, 308, 310, 311, 358, 368, 374, 374, 443, 488], "ζ = 1/2*": [52, 53, 88, 111, 116, 117, 125, 137, 137, 145, 157, 161, 176, 179, 193, 210, 214, 219, 225, 238, 247, 248, 282, 282, 285, 297, 297, 303, 308, 311, 330, 334, 403, 427, 429, 482], "ζ = 1": [89, 90, 99, 100, 112, 116, 130, 133, 134, 147, 155, 155, 160, 193, 194, 197, 212, 222, 227, 236, 246, 249, 254, 268, 283, 291, 291, 297, 303, 312, 338, 366, 372, 432, 454, 470]}, "(0, 0, ζ)": {"ζ = 0": [0, 0, 0, 113, 113, 121, 127, 133, 143, 156, 168, 174, 185, 186, 194, 207, 207, 217, 222, 231, 246, 251, 290, 293, 297, 298, 298, 299, 309, 310, 358, 373, 374, 375, 443, 487], "ζ = 1/4*": [49, 49, 84, 107, 107, 123, 125, 131, 144, 163, 164, 174, 177, 189, 193, 212, 213, 219, 222, 232, 237, 240, 286, 287, 292, 293, 301, 301, 311, 312, 358, 374, 374, 375, 453, 483], "ζ = 1/2": [82, 83, 89, 90, 122, 127, 129, 139, 154, 165, 165, 165, 169, 189, 192, 201, 215, 219, 223, 229, 237, 239, 280, 282, 287, 295, 296, 305, 310, 312, 359, 374, 374, 375, 466, 474]}}, "density_of_states": {"bin_width_cm-1": 25, "percent_of_modes": [0, 0, 1, 4, 12, 11, 7, 6, 9, 11, 3, 14, 5, 2, 3, 3, 3, 3, 2, 1]}, "mean_frequency_cm-1": 232, "mean_frequency_by_element_cm-1": {"Sr": 148, "Ca": 205, "O": 306}, "debye_temperature_of_the_mean_frequency_K": 445, "widest_gap_cm-1": 0, "zero_point_energy_meV_per_atom": 43.1, "vibrational_free_energy_meV_per_atom": {"50 K": 43, "100 K": 41, "200 K": 28, "298 K": 5, "600 K": -105, "1000 K": -310}, "vibrational_entropy_J_per_K_mol_atoms": {"50 K": 1.6, "100 K": 6.9, "200 K": 17.9, "298 K": 26.3, "600 K": 42.6, "1000 K": 55.1}, "isochoric_heat_capacity_J_per_K_mol_atoms": {"50 K": 4.1, "100 K": 11.8, "200 K": 19.5, "298 K": 22.2, "600 K": 24.2, "1000 K": 24.7}, "isochoric_specific_heat_at_298_K_J_per_g_K": 0.464, "mean_on_site_force_constant_N_per_m": {"Sr": 129, "Ca": 111, "O": 94}, "rms_displacement_along_one_axis_at_298_K_Å": {"Sr": 0.076, "Ca": 0.082, "O": 0.087}, "rms_displacement_along_one_axis_at_0_K_Å": {"Sr": 0.038, "Ca": 0.048, "O": 0.061}, "rms_displacement_by_axis_at_298_K_Å": {"Sr": {"a": 0.076, "b": 0.076, "c": 0.076}, "Ca": {"a": 0.082, "b": 0.082, "c": 0.081}, "O": {"a": 0.087, "b": 0.087, "c": 0.087}}}, "ground_state": {"method": "r²SCAN", "program": "dft", "energy_above_hull_meV_per_atom": 17, "magnetic_order": "none"}, "notes_on_the_results": {"notes": ["The zone's boundary is listed only where a wave doubles the cell. The softest mode there has 95% of its kinetic energy on Sr, and moves the atoms mostly along a. Sr moves furthest.", "The spectrum has no gap wider than 6 cm⁻¹."]}, "run_times": {"this_property": ["r²SCAN single point, 27 runs (12 atoms, 4×4×4 k-mesh): 13 to 24 s each on 4 vCPUs (AMD EPYC), summing to 8.0 min.", "r²SCAN single point, 73 runs (24 atoms, 32 k-points): 8 to 19 s each on 16 vCPUs, summing to 15 min.", "r²SCAN DFPT permittivity and Born charges with their ground state (12 atoms, 60 k-points, further k-points of its own for the field's response): 12 s on 16 vCPUs (AMD EPYC).", "phonopy, phonon spectrum and thermal properties from given force constants (12 atoms): 12 s on 4 vCPUs (Intel Xeon).", "phonopy, phonon density of states from given force constants (12 atoms): 6 s on 4 vCPUs (Intel Xeon).", "phonopy, phonon dispersion from given force constants (12 atoms): 1 s on 4 vCPUs (Intel Xeon).", "Together these used 4.7 vCPU-hours."]}}